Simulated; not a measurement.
{"formula": "YFeSn3", "space_group": "Cmmm", "property": "electric field gradients and quadrupole couplings", "method": {"name": "r²SCAN", "program": "dft", "known_error": "In our tests on 74 crystals, none a known magnet or with a U, 83 quadrupole couplings lay typically 10% from the measured ones, but small ones can be far off, and in four salts with nearly degenerate d orbitals Fe's Mössbauer splittings were mostly 1.6 to 3 times too large."}, "notes": ["The gradients are for atoms at rest. Vzz is the tensor's principal value of largest size. A site's number counts its element's sites in the structure's order.", "Spin–orbit coupling is left out, which can move the gradients at and beside Sn. In our tests it moved some heavy elements' by next to nothing, and Bi's in Bi₂Se₃ by over half.", "The gradients are those of the magnetic state, whose order, uneven filling of the orbitals or slight distortion can give a site a gradient or an asymmetry that the structure's symmetry forbids. Where it makes a site's atoms differ, the largest is given.", "The remaining notes are on the crystal's structure and ground state.", "r²SCAN puts the magnetic metals Cr, Fe and Co too low in energy beside many of their compounds, so one that has been made can seem unstable, most of all where that element is among its competing phases. r²SCAN puts grey tin, the reference for Sn, about 0.1 eV per atom too far below white tin, the metal (against the real difference in Mehl et al., arXiv:2010.07168). So a metal's formation energy can be about 0.1 eV too high for each Sn atom, as our fit to measured intermetallics also finds, with a wide scatter. That changes its energy above the hull only where elemental Sn is a competing phase.", "r²SCAN can give a metal moments that are too large, or that the real one lacks, and can choose the wrong order."], "caution": "Some of these results are doubtful; see the notes after them.", "structure": {"cell": {"a": 4.497, "b": 24.075, "c": 4.453}, "sites": [["Y", "4i", 0, 0.1681, 0], ["Fe", "4j", 0, 0.3889, 0.5], ["Sn", "4i", 0, 0.4395, 0], ["Sn", "4j", 0, 0.061, 0.5], ["Sn", "4j", 0, 0.2863, 0.5]], "relaxed_in": "r²SCAN", "starting_structure": "a guess, made by putting other elements into a known structure and scaling its cell"}, "values": {"sites": {"Y": {"Vzz_1e21_V_per_m2": 2.29, "asymmetry": 0.33}, "Fe": {"Vzz_1e21_V_per_m2": 1.93, "asymmetry": 0.19, "Vzz_axis": "along c"}, "Sn1": {"Vzz_1e21_V_per_m2": 17.2, "asymmetry": 0.62}, "Sn2": {"Vzz_1e21_V_per_m2": 17.6, "asymmetry": 0.36}, "Sn3": {"Vzz_1e21_V_per_m2": 11.1, "asymmetry": 0.44}}}, "ground_state": {"method": "r²SCAN", "program": "dft", "energy_above_hull_meV_per_atom": 169, "magnetic_order": "antiferromagnetic"}, "notes_on_the_results": {"notes": ["By Löwdin's projections, Fe's d orbitals hold 6.92 electrons, and dxy + dx²−y² − (dxz + dyz)/2 − dz² is +0.11, with z along the axis of Vzz. These counts move charge from anions to cations, so they compare only between sites with like neighbours, and to about 0.03 electron. A positive imbalance makes Vzz more positive, but uneven p orbitals, which aren't counted, often outweigh it.", "At Y, Sn1, Sn2 and Sn3, a coarser mesh of k-points may change the gradient by up to a quarter, or by 0.04 × 10²¹ V/m² where it is small.", "The remaining notes are on the crystal's structure and ground state.", "In its magnetic order, a distortion shifts atoms by up to 0.02 Å, which is averaged out in the structure that is given."]}, "run_times": {"this_property": ["r²SCAN single point with electric field gradients, 2 runs (20 atoms, spin-polarised): 43 s (192 k-points) and 3.2 min (392 k-points) on 16 vCPUs.", "r²SCAN single point (20 atoms, 192 k-points, spin-polarised): 54 s on 16 vCPUs (AMD EPYC).", "Together these used 77 vCPU-minutes."]}}